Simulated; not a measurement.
{"formula": "TiSn2", "space_group": "Fddd", "property": "Bader charges", "method": {"name": "r²SCAN, with Bader's analysis of the density", "program": "our DFT code", "known_error": "In our tests on over 100 crystals, our DFT code's and VASP's mean charges of an element differed by 0.01 e in the median, and by about 0.3 e at most, in perchlorates, where our DFT code's match a calculation with all the electrons."}, "notes": ["A Bader charge is not an oxidation state: in a salt it's usually smaller, and in an alloy it also counts how the atoms share the space.", "Our own script averages the atoms' charges, and gives any maximum of the density on a bond between two like atoms of a non-metal or metalloid to those atoms.", "Electrons between the atoms, as in an electride, count as an atom's unless the density has a maximum there.", "The values leave out spin–orbit coupling.", "The remaining notes are on the crystal's structure and ground state.", "r²SCAN puts grey tin, the reference for Sn, about 0.1 eV per atom too far below white tin, the metal (against the real difference in Mehl et al., arXiv:2010.07168). So a metal's formation energy can be about 0.1 eV too high for each Sn atom, as our fit to measured intermetallics also finds, with a wide scatter. That changes its energy above the hull only where elemental Sn is a competing phase."], "caution": "The crystal's structure or ground state is in some doubt; see the notes after the results.", "values": {"mean_charges_e": {"Ti": 1.0, "Sn": -0.5}, "mean_basin_volumes_Å3": {"Ti": 12.3, "Sn": 27.5}}, "structure": {"origin_choice": 2, "cell": {"a": 5.68, "b": 9.809, "c": 19.318}, "sites": [["Ti", "16g", 0.125, 0.125, 0.2531], ["Sn", "16f", 0.125, 0.2924, 0.125], ["Sn", "16g", 0.125, 0.125, 0.5313]], "relaxed_in": "r²SCAN", "starting_structure": "a calculated one from the Alexandria database"}, "ground_state": {"method": "r²SCAN", "program": "our DFT code", "energy_above_hull_meV_per_atom": 42, "magnetic_order": "none"}, "notes_on_the_results": {"notes": ["The remaining notes are on the crystal's structure and ground state.", "Only estimates put some other structures of this formula higher, so one may still be lower. They rest partly on a stored DFT result in our DFT code's r²SCAN+rVV10, shifted by a fit to the scale of our DFT code's r²SCAN, and partly on structures that a learned potential relaxed, and DFT didn't."]}, "run_times": {"this_property": ["Our DFT code, r²SCAN single point with Bader charges (12 atoms, 324 k-points): 14 s on 16 vCPUs (AMD EPYC)."]}}